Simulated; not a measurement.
{"formula": "La2Ti2SiO9", "space_group": "C2/m", "property": "spin–orbit splittings at the band edges", "method": {"name": "r²SCAN with spin–orbit coupling", "program": "dft", "known_error": "In our tests on 11 semiconductors with no atom heavier than tellurium, r²SCAN's split-off energies were typically 5% under the measured ones (in Carrier and Wei, arXiv:cond-mat/0403409), while its gaps are usually too narrow, and its spin splittings have had only one test against measurement (Sakano et al., arXiv:1205.3005)."}, "notes": ["The bands, and so the gap, were made self-consistent with spin–orbit coupling, with no atom moved.", "The crystal has an inversion, which with time reversal keeps every level twofold, so no band's spins are split.", "Coordinates of k are in the reciprocal axes of the conventional cell.", "The remaining notes are on the crystal's structure and ground state.", "In a wide-gap oxide of Ti, V, Nb, Ta, Mo or W, the gap in r²SCAN is typically 0 to 15% below the measured edge of absorption, by our tests."], "values": {"r²SCAN_gap_without_the_coupling_eV": 3.1, "r²SCAN_gap_with_the_coupling_eV": 3.09, "valence_top_at": "zone-boundary point k = (1, 0, 0)", "conduction_bottom_at": "near k = (0.25, 0, −0.29)", "valence_spin_splitting_meV": 0, "valence_spin_splitting_coefficient_α_eV_Å": 0, "conduction_spin_splitting_meV": 0, "conduction_spin_splitting_coefficient_α_eV_Å": 0}, "structure": {"cell": {"a": 17.025, "b": 5.744, "c": 7.66, "beta": 111.09}, "sites": [["La", "4i", 0.1057, 0, 0.6947], ["La", "4i", 0.2114, 0, 0.3042], ["Ti", "4g", 0, 0.2412, 0], ["Ti", "4i", 0.4187, 0, 0.5523], ["Si", "4i", 0.3382, 0, 0.0208], ["O", "4h", 0, 0.2783, 0.5], ["O", "4i", 0.0242, 0, 0.1779], ["O", "4i", 0.2451, 0, 0.8695], ["O", "4i", 0.3463, 0, 0.2368], ["O", "4i", 0.4726, 0, 0.814], ["O", "8j", 0.1169, 0.2576, 0.0126], ["O", "8j", 0.1605, 0.2604, 0.4819]], "relaxed_in": "r²SCAN", "starting_structure": "a measured one from the Crystallography Open Database"}, "ground_state": {"method": "r²SCAN", "program": "dft", "energy_above_hull_meV_per_atom": 0, "magnetic_order": "none"}, "notes_on_the_results": {"notes": ["Without the coupling, neither edge is a threefold level that lies clear of the other bands, so no split-off energy is given."]}, "run_times": {"this_property": ["r²SCAN+SOC single point with band energies (28 atoms, 36 k-points, with a search for the band edges over many further k-points): 28 s on 16 vCPUs (AMD EPYC)."]}}